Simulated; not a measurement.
{"property": "cleavage", "host": "TiC", "host_structure": "rock-salt", "plane": "(2 1 0)", "series": ["The cleavage of rock-salt TiC", "The cleavage of rock-salt crystals on (2 1 0)"], "definition": "The work of separation is the energy to part the crystal at a cut, per unit area, and so is the sum of the two new faces' energies. The rigid one moves the two sides apart with no atom relaxed, and the traction is its slope with the opening. The cut is the one with the lowest relaxed work that was found in the plane's own cell, and the lowest work also counts any wider cell that was searched. Griffith's toughness is the stress intensity at which a sharp mode-I crack on this plane releases the lowest work, by anisotropic elasticity in plane strain. It is given as a range over the directions of the crack's front. It leaves out lattice trapping and plastic flow, so a ductile metal's real toughness is far higher. The z axis is the plane's normal, so a slab's upper face is (2 1 0).", "method": "r²SCAN in VASP 6.6.1 (a patched build), on 32 atoms that are 15.5 Å thick, in a cell of 4.33 × 5.30 Å at 66°, with about 12.5 Å of vacuum once they're apart. The learned potential PET-MAD ranked 2 cuts of the plane's own cell, and searched the lowest for other forms, in 90 relaxations from shakes and bursts of heat. It searched 2 doubled cells likewise, for reconstructions and stepped cuts, in 806 more. r²SCAN then relaxed the starts that are listed, and every value and structure here is DFT's. No atom was added or removed, and a reconstruction of a longer period would be missed. Proposed forms in which a layer peels off were left out, since in a metastable crystal they begin another phase. So were clean faces on which the search's heat or hard shakes had put an atom on another element's site, or sunk one metal below another, which takes diffusion. The slab's middle, with 8 of its atoms, was held as in the crystal. The rest was relaxed on 45 k-points, and the energy is on 108 k-points, with Methfessel–Paxton smearing of 0.2 eV and, where its faces differ, a dipole correction. A relaxation had that only if the slab has a gap and its two vacuum levels differ by over 1 eV. The closed cell has the same points in the plane, and its cut was opened by lengthening its third vector, with fewer points along that as it opens, which can move the curve's tail by up to 3% of the work. All values are from plane waves to 600 eV and the PAW datasets Ti_sv_GW and C_GW_new. Stresses were corrected for the basis's Pulay stress. Moments, parallel on each face, were tried on any d elements among the atoms that lose bonds, and then also on any C or N that loses about three or more. A magnetic state is given if it's over 4 meV lower, so where moments are just setting in, a traction can be too high by a few per cent of the peak. PBEsol, RPBE and r²SCAN+rVV10 repeated the key energies, and the traction at r²SCAN's peak, as single points on its structures, strained to their own lattices, but for r²SCAN+rVV10, which is on r²SCAN's. The other functionals had the starting moments of r²SCAN's magnetic states, and tried no others. Bader's charges are from critic2. Neighbours are listed out to 2.64 Å, or to 1.22 times the nearest one's distance if that is more, and gaps are those on the k-mesh. There is no spin–orbit coupling, zero-point motion or temperature.", "known_errors": "The main method missed its check against published measurements, most of them taken from abstracts or at second hand: Griffith's toughness was off by 64% (1.3 MPa√m) at the median of 12 measured planes of metallic crystals, and too low in 9, as plastic flow adds to the real one, and the order was right in 60% of the pairs whose measurements differ by over 30%. The plane of lowest toughness was one that is seen to cleave most readily in 36 of 47 crystals. In a sample of planes, a finer k-mesh or a thicker slab moved the work by under 1%, but by 3% where a face reconstructs deeply. Single points in a second code, our DFT code, on the same structures gave most works within 2%, and all within about 4%. With dispersion a slab still attracts its images: twice the vacuum raised such functionals' works by up to 0.013 J/m², which is 3% of a layered crystal's. A harder search of the wider cells was then added wherever a wider form competes, except in metallic elements, but such a plane may have a still lower one. The traction is that of the cut of the lowest rigid work, and on the learned potential another cut's peak is over 10% lower in 4% of planes.", "rigid_work_of_separation_J_per_m2": {"r2SCAN": 6.75, "PBEsol": 6.92, "RPBE": 5.74, "r2SCAN+rVV10": 7.35}, "relaxed_work_of_separation_J_per_m2": {"r2SCAN": 5.67, "PBEsol": 6.0, "RPBE": 4.75, "r2SCAN+rVV10": 6.29}, "relaxed_work_of_separation_in_a_wider_cell_J_per_m2": {"r2SCAN": 5.12, "PBEsol": 5.45, "RPBE": 4.19, "r2SCAN+rVV10": 5.78}, "agreement_on_the_lowest_work": "The methods span 1.59 J/m², or 31% of their mean size.", "peak_traction_GPa": {"r2SCAN": 44.2, "PBEsol": 45.8, "RPBE": 39.2, "r2SCAN+rVV10": 45.8}, "agreement_on_the_traction": "The methods span 6.6 GPa, or 15% of their mean size.", "opening_at_the_peak_r2SCAN_ang": 0.55, "Griffith_toughness_r2SCAN_MPa_sqrt_m": [1.58, 1.59], "stiffness_along_the_normal_r2SCAN_GPa": 523, "cut": {"bonds_broken_in_the_cell": "6 Ti–C of 2.16 Å", "outermost_atoms": "1 Ti + 1 C on both faces", "gap_between_its_atomic_planes_ang": 0.97, "bonds_broken_per_nm2": 28.7, "rigid_work_per_broken_bond_r2SCAN_eV": 1.47}, "perfect_crystal_r2SCAN": {"space_group": "Fm-3m (225)", "conventional_cell_to_which_the_indices_refer": {"a_ang": 4.327}, "atoms": [{"element": "Ti", "neighbours_ang": "6 C at 2.164", "bader_charge_e": 1.77}, {"element": "C", "neighbours_ang": "6 Ti at 2.164", "bader_charge_e": -1.77}]}, "rigid_opening_r2SCAN": {"columns": ["opening_ang", "energy_J_per_m2", "traction_GPa"], "rows": ["0 | 0.0 | 0.03", "0.15 | 0.21 | 25.2", "0.3 | 0.699 | 38.1", "0.45 | 1.319 | 43.4", "0.55 | 1.759 | 44.2", "0.6 | 1.981 | 44.1", "0.8 | 2.837 | 40.9", "1.05 | 3.781 | 34.2", "1.4 | 4.804 | 24.3", "1.9 | 5.735 | 13.5", "2.6 | 6.361 | 5.31", "3.6 | 6.655 | 1.26", "apart | 6.749 | –"]}, "starts_on_the_coarser_mesh_r2SCAN": [{"start": "the rigid cut", "work_J_per_m2": 5.67, "ended": "as the one given"}, {"start": "the rigid cut", "cut": {"bonds_broken_in_the_cell": "8 Ti–C of 2.16 Å", "outermost_atoms": "1 C on the upper face and 1 Ti on the lower", "shape": "it shares one atomic plane's atoms between the sides"}, "work_J_per_m2": 10.29}, {"start": "the potential's lowest", "cut": {"bonds_broken_in_the_cell": "8 Ti–C of 2.16 Å", "outermost_atoms": "1 C on the upper face and 1 Ti on the lower", "shape": "it shares one atomic plane's atoms between the sides"}, "work_J_per_m2": 6.31}, {"start": "a shake of the best", "work_J_per_m2": 5.67}, {"start": "the potential's lowest", "cells": 2, "cut": "another, which is stepped", "work_J_per_m2": 5.35}, {"start": "the potential's lowest", "cells": 2, "cut": "another, which is stepped", "work_J_per_m2": 5.49}, {"start": "the potential's lowest", "cells": 2, "cut": "another, which is stepped", "work_J_per_m2": 5.12, "ended": "as the one given"}], "relaxed_slab_r2SCAN": {"work_function_eV": 4.12, "outermost_atoms_of_either_face": [{"element": "C", "depth_ang": 0.0, "moved_outwards_ang": -0.04, "moved_sideways_ang": 0.14, "neighbours_ang": "1 Ti at 2.013, 1 Ti at 2.129, 2 Ti at 2.165", "bader_charge_e": -1.63}, {"element": "Ti", "depth_ang": 0.07, "moved_outwards_ang": -0.11, "moved_sideways_ang": 0.14, "neighbours_ang": "1 C at 1.948, 1 C at 2.050, 2 C at 2.165", "bader_charge_e": 1.68}, {"element": "C", "depth_ang": 0.94, "moved_outwards_ang": -0.01, "moved_sideways_ang": 0.05, "neighbours_ang": "1 Ti at 1.948, 1 Ti at 2.150, 3 Ti at 2.169", "bader_charge_e": -1.67}, {"element": "Ti", "depth_ang": 1.04, "moved_outwards_ang": -0.11, "moved_sideways_ang": 0.07, "neighbours_ang": "1 C at 2.013, 1 C at 2.039, 1 C at 2.137, 2 C at 2.166", "bader_charge_e": 1.72}, {"element": "C", "depth_ang": 1.79, "moved_outwards_ang": 0.1, "moved_sideways_ang": 0.01, "neighbours_ang": "1 Ti at 2.050, 1 Ti at 2.137, 2 Ti at 2.164, 1 Ti at 2.241, 1 Ti at 2.269", "bader_charge_e": -1.82}], "structure": {"cell_ang": [[4.327, 0.0, 0.0], [2.164, 4.838, 0.0], [0.0, 0.0, 27.0]], "atoms_ang": ["Ti 0.000 -5.667 6.362", "C -2.164 4.011 6.292", "Ti 0.000 -8.778 7.329", "C -2.164 0.917 7.227", "Ti 0.000 -11.632 8.097", "C -2.164 -1.941 8.084", "Ti 0.000 -14.512 9.200", "C -2.164 -4.830 9.163", "Ti 0.000 -17.422 10.136", "C -2.164 -7.744 10.109", "Ti 0.000 -20.333 11.082", "C -2.164 -10.649 11.069", "Ti 0.000 -23.223 12.056", "C -2.164 -13.547 12.056", "Ti 0.000 -26.126 13.023", "C -2.164 -16.450 13.023", "Ti 0.000 -29.029 13.991", "C -2.164 -19.353 13.991", "Ti 0.000 -31.932 14.959", "C -2.164 -22.256 14.959", "Ti 0.000 -34.822 15.933", "C -2.164 -25.153 15.946", "Ti 0.000 -37.733 16.878", "C -2.164 -28.058 16.906", "Ti 0.000 -40.643 17.815", "C -2.164 -30.972 17.852", "Ti 0.000 -43.523 18.917", "C -2.164 -33.862 18.931", "Ti 0.000 -46.376 19.686", "C -2.164 -36.719 19.787", "Ti 0.000 -49.488 20.652", "C -2.164 -39.813 20.723"]}}, "slab_in_the_wider_cell_r2SCAN": {"cell": "4.33 × 9.68 Å", "sort": "a stepped cut, which shares the atoms otherwise between the sides", "work_function_eV": 4.3, "outermost_atoms_of_either_face": [{"element": "C", "depth_ang": 0.0, "neighbours_ang": "2 Ti at 2.060, 2 Ti at 2.164", "bader_charge_e": -1.66}, {"element": "Ti", "depth_ang": 0.05, "neighbours_ang": "1 C at 1.987, 1 C at 2.014, 2 C at 2.164", "bader_charge_e": 1.7}, {"element": "C", "depth_ang": 0.83, "neighbours_ang": "1 Ti at 2.014, 1 Ti at 2.131, 2 Ti at 2.167, 1 Ti at 2.274", "bader_charge_e": -1.72}, {"element": "Ti", "depth_ang": 0.95, "neighbours_ang": "1 C at 2.064, 2 C at 2.105, 2 C at 2.167", "bader_charge_e": 1.76}, {"element": "C", "depth_ang": 1.74, "neighbours_ang": "1 Ti at 1.987, 2 Ti at 2.166, 1 Ti at 2.182, 1 Ti at 2.197", "bader_charge_e": -1.7}], "structure": {"cell_ang": [[4.327, 0.0, 0.0], [0.0, 9.676, 0.0], [0.0, 0.0, 28.9]], "atoms_ang": ["Ti 0.000 -5.640 6.410", "Ti 2.164 -47.469 21.635", "C -2.164 4.029 6.364", "C 0.000 -37.822 21.752", "C -2.164 -45.637 22.584", "C 0.000 5.890 7.196", "Ti 0.000 -55.320 22.538", "Ti 2.164 -3.815 7.314", "C -2.164 -1.908 8.204", "C 0.000 3.002 8.106", "Ti 0.000 -11.635 8.294", "Ti 2.164 -6.604 8.184", "C -2.164 -4.808 9.170", "C 0.000 -0.050 9.135", "Ti 0.000 -14.481 9.230", "Ti 2.164 -9.769 9.234", "C -2.164 -7.760 10.005", "C 0.000 -2.901 10.136", "Ti 0.000 -17.446 10.011", "Ti 2.164 -12.585 10.174", "C -2.164 -10.631 11.090", "C 0.000 -5.805 11.075", "Ti 0.000 -20.311 11.129", "Ti 2.164 -15.491 11.100", "C -2.164 -13.550 12.058", "C 0.000 -8.703 12.046", "Ti 0.000 -23.230 12.081", "Ti 2.164 -18.378 12.062", "C -2.164 -16.450 13.023", "C 0.000 -11.611 13.023", "Ti 0.000 -26.126 13.023", "Ti 2.164 -21.288 13.023", "C -2.164 -19.352 13.990", "C 0.000 -14.514 13.990", "Ti 0.000 -29.029 13.990", "Ti 2.164 -24.191 13.990", "C -2.164 -22.255 14.958", "C 0.000 -17.417 14.958", "Ti 0.000 -31.932 14.958", "Ti 2.164 -27.093 14.958", "C -2.164 -25.158 15.926", "C 0.000 -20.320 15.926", "Ti 0.000 -34.835 15.926", "Ti 2.164 -29.996 15.926", "C -2.164 -28.058 16.890", "C 0.000 -23.228 16.902", "Ti 0.000 -37.731 16.868", "Ti 2.164 -32.906 16.886", "C -2.164 -30.977 17.858", "C 0.000 -26.127 17.874", "Ti 0.000 -40.649 17.820", "Ti 2.164 -35.793 17.849", "C -2.164 -33.848 18.943", "C 0.000 -29.030 18.813", "Ti 0.000 -43.515 18.937", "Ti 2.164 -38.699 18.774", "Ti 0.000 -46.479 19.718", "Ti 2.164 -41.515 19.715", "C -2.164 -36.799 19.779", "C 0.000 -31.882 19.813", "Ti 0.000 -49.325 20.654", "Ti 2.164 -44.680 20.765", "C -2.164 -39.700 20.744", "C 0.000 -34.933 20.842"]}}, "run_times": ["r²SCAN relaxation of the crystal, in VASP (2 atoms): 148 s on 16 vCPUs (AMD EPYC).", "a search of cuts and their faces on the learned potential PET-MAD (32 atoms): 323 s on 16 vCPUs (AMD EPYC).", "r²SCAN relaxation of a slab, in VASP, 10 runs (32 to 64 atoms): 1,911 to 10,707 s each on 32 vCPUs (AMD EPYC, Intel Xeon).", "r²SCAN trial of moments, in VASP, 2 runs (32 to 64 atoms): 1,537 to 4,982 s each on 32 vCPUs (AMD EPYC).", "r²SCAN relaxation of a slab, from a shake, in VASP (32 atoms): 5,390 s on 32 vCPUs (AMD EPYC).", "r²SCAN single point of a slab, in VASP, 6 runs (32 to 64 atoms): 633 to 5,152 s each on 32 vCPUs (AMD EPYC, Intel Xeon).", "r²SCAN single point of the closed cell, in VASP (32 atoms): 1,492 s on 32 vCPUs (AMD EPYC).", "r²SCAN single point of a partly opened cut, in VASP, 11 runs (32 atoms): 1,022 to 2,996 s each on 32 vCPUs (AMD EPYC, Intel Xeon).", "PBEsol relaxation of the crystal, in VASP (2 atoms): 21 s on 16 vCPUs (AMD EPYC).", "PBEsol single point of the closed cell, in VASP (32 atoms): 440 s on 32 vCPUs (Intel Xeon).", "PBEsol single point of a slab, in VASP, 4 runs (32 to 64 atoms): 579 to 4,855 s each on 32 vCPUs (AMD EPYC).", "PBEsol single point of a partly opened cut, in VASP (32 atoms): 998 s on 32 vCPUs (AMD EPYC).", "RPBE relaxation of the crystal, in VASP (2 atoms): 31 s on 16 vCPUs (AMD EPYC).", "RPBE single point of the closed cell, in VASP (32 atoms): 928 s on 32 vCPUs (AMD EPYC).", "RPBE single point of a slab, in VASP, 4 runs (32 to 64 atoms): 623 to 4,644 s each on 32 vCPUs (AMD EPYC, Intel Xeon).", "RPBE single point of a partly opened cut, in VASP (32 atoms): 789 s on 32 vCPUs (AMD EPYC).", "r²SCAN+rVV10 single point of the closed cell, in VASP (32 atoms): 1,444 s on 32 vCPUs (AMD EPYC).", "r²SCAN+rVV10 single point of a slab, in VASP, 4 runs (32 to 64 atoms): 1,365 to 3,870 s each on 32 vCPUs (AMD EPYC).", "r²SCAN+rVV10 single point of a partly opened cut, in VASP (32 atoms): 2,300 s on 32 vCPUs (AMD EPYC).", "a search of faces in a wider cell on the learned potential PET-MAD, 4 runs (64 atoms): 492 to 1,657 s each on 16 vCPUs (AMD EPYC, Intel Xeon).", "r²SCAN phonons and stiffness of the unstrained crystal, in VASP (32 atoms): 1,175 s on 32 vCPUs (Intel Xeon)."]}